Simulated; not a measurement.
{"film": "amorphous InGaZnO₄ (cooled at 3 K/ps)", "defect": "an oxygen vacancy", "method": "Plane-wave PAW DFT in VASP 6.6.1, with the potentials In_d, Ga_d_GW, Zn, O and H, at 450 eV, in a periodic amorphous cell of about 72 metal atoms, made self-consistent at the one k-point (¼, ¼, ¼). Each run begins with a rough one in PBEsol, which in a charged cell gives a BRMIX warning, as it starts from neutral atoms. Every run is a single point at a structure that r²SCAN relaxed in our DFT code, in a cell that a learned potential had quenched. A defect's structure is a minimum from a search about one site. It needn't be the lowest there, nor its charge the stable one. The cell has one defect for about 100 O, and a uniform background cancels any charge. Its O are matched to the perfect film's by the least movement, which also names any vacant site, and a distance from the defect is from the nearest of that site and its H. r²SCAN and LAK are meta-GGAs, and HSE06 is a screened hybrid. A shift is a core electron's binding energy, as XPS sees it, less its element's mean in the perfect cell. An initial-state shift has no hole, and is that of the depth of r²SCAN's 1s level, for the metals too. A shift with the hole comes from the cost in total energy of taking an electron from one atom's O 1s, In 3d, Ga 2p or Zn 2p shell and out of the cell, while the valence electrons relax, without spin, and the atoms and the other core electrons are held. That cost less the 1s level's depth is set against its mean over eight O, or two atoms of that metal, drawn at random from the perfect cell, and the difference is added to the initial-state shift. A defect's cell is aligned with the perfect one on the levels of the half of the atoms that lie furthest from the defect. The atoms described are any hydroxyl's O, the nearest metal to any H on metal and, where electrons are trapped, the nearby metal or pair of metals whose spheres gain most s electrons in r²SCAN. Beside an H, those must also match the metals that hold the electrons in our DFT code. If that leaves no O or no metal, the most changed one is added, which is that within 4 Å whose 1s level the defect moves most, up or down. In, Ga and Zn count as bonded to O within 2.65, 2.35 and 2.5 Å, and to H within 2.45, 2.2 and 2.25, and H to O within 1.3.", "film's_making": "The film is modelled by 8 cubic, periodic and stoichiometric cells of 168 atoms, with no surface and no hydrogen of their own. A learned potential cooled each from a melt, at 3 K/ps from 1,900 to 700 K, at no pressure. r²SCAN relaxed the cells to zero pressure, though a cube keeps a shear stress of about 1 GPa, and aged them: it put a vacancy (neutral, and +2) or a proton at each O, or a hydride beside each metal atom, relaxed, undid that and relaxed again, and kept any form that was over 0.04 eV lower with no O–O or metal–metal bond. A wider search can still find lower ones. A sputtered or ALD film isn't made so, and its structure may differ.", "known_errors": "An initial-state shift can have the wrong sign beside a defect: in our first 450 or so defects, r²SCAN's hole added 0.4 to 1.0 eV at a hydroxyl, and took 0.3 to 1.0 eV from a metal with trapped electrons, 0.2 ± 0.1 from a hydride's metal and 0.1 ± 0.2 from an O beside a vacancy. Beside a charged defect that was alone, with no free carriers, the shifts would be roughly 0.2 eV higher for each positive charge and lower for each negative one, which can be 100% of them, and that isn't added. The few drawn atoms leave the zero of the shifts with a hole unsure by about 0.04 eV, or 8% of a shift of 0.5 eV. In five defects' cells, a cutoff of 600 eV or four k-points moved r²SCAN's shifts by at most 0.01 eV, or 2% of their mean size. Between gases, such shifts were within about 5% of those of PySCF with all electrons, though each metal had only two or three gases. No larger cell was tried, and no second code has repeated a film.", "lab_check": "Against hydroxyls' measured O 1s shifts in eight crystalline hydroxides and oxyhydroxides, r²SCAN's were 14% (0.16 eV) off on average, mostly too small, which passes our bar of 25%. LAK's and HSE06's were 12% off. In amorphous InGaZnO₄, ZnGa₂O₄ and ZnAl₂O₄, seven separations of O 1s from a metal's line, less the same in that metal's own oxide, were 92% (0.23 eV) off in r²SCAN, which misses that bar, though the sources themselves scatter by 0.1 to 0.3 eV. The shifts of metal–metal bonds in GaSe and InSe had the right sign and were 33% too small, but are too few for a test. No shift at a vacancy or a hydride was checked.", "series": "XPS shifts: oxygen vacancies in amorphous InGaZnO₄ (cooled at 3 K/ps)", "cell": {"name": "cell 2, site 154", "atoms_with_no_defect": "In24 Ga24 Zn24 O96", "side_Å": 12.95, "film's_density_g/cm³": 5.88}, "charge": "0", "metals_about_the_vacant_site_in_the_perfect_film": "InGa2", "atoms_within_4_Å_of_the_defect_or_described_below,_by_their_numbers_in_this_cell,_xyz_in_Å": "the vacant site: 0.00 0.00 0.00; Ga 31: -0.57 0.78 -1.13; Ga 42: -0.28 -1.66 -0.38; In 16: 1.64 0.60 1.67; O 153: -2.46 0.83 -1.09; O 85: 1.35 -1.46 2.08; O 99: -0.05 0.45 -2.94; O 146: 1.34 -2.56 -0.74; O 91: -0.51 2.73 -1.16; O 74: -1.60 -2.00 -1.62; O 131: 1.51 2.61 0.93; O 93: -0.88 -2.87 0.98; O 150: 3.17 0.17 0.39; In 4: -3.01 0.50 0.95; O 112: -1.99 -0.42 2.48; O 141: 0.29 1.11 3.22; Ga 30: 1.86 0.54 -3.09; O 94: 2.24 2.01 -2.07; In 2: 3.30 -1.49 -0.84; O 164: -2.42 2.71 1.03; Ga 34: 0.36 3.79 0.13; Zn 64: 1.90 -3.18 1.20", "atoms": [{"line": "O 1s of atom 85", "is": "the most changed O within 4 Å", "neighbours_(and_how_many_O_each_metal_has)": "Ga at 1.81 Å (4 O), Zn at 2.01 Å (4 O), In at 2.13 Å (5 O)", "from_the_defect_Å": 2.88, "in_the_perfect_film": "Ga at 1.80 Å (4 O), Zn at 1.99 Å (4 O), In at 2.16 Å (6 O)", "moved_from_there_Å": 0.07, "initial-state_shift_in_r²SCAN_eV": -0.09, "of_which_the_change_from_the_perfect_film_eV": 0.24, "shift_with_the_hole_eV": {"r²SCAN": -0.1, "LAK": -0.09, "HSE06": -0.11}}, {"line": "Ga 2p of atom 31", "is": "a metal with a share of the trapped electrons", "neighbours": "O at 1.89, 1.91 and 1.95 Å; nearest metal Ga at 2.57 Å", "from_the_defect_Å": 1.49, "in_the_perfect_film": "O at 1.84, 1.85, 1.86 and 1.87 Å; nearest metal Zn at 2.95 Å", "moved_from_there_Å": 0.37, "s_electrons_gained_in_r²SCAN": 0.09, "initial-state_shift_in_r²SCAN_eV": 0.58, "of_which_the_change_from_the_perfect_film_eV": 0.17, "shift_with_the_hole_eV": {"r²SCAN": 0.09, "LAK": 0.11, "HSE06": 0.09}}, {"line": "Ga 2p of atom 42", "is": "a metal with a share of the trapped electrons", "neighbours": "O at 1.85, 1.89 and 1.91 Å; nearest metal Ga at 2.57 Å", "from_the_defect_Å": 1.72, "in_the_perfect_film": "O at 1.82, 1.86, 1.86 and 1.87 Å; nearest metal Zn at 3.05 Å", "moved_from_there_Å": 0.16, "s_electrons_gained_in_r²SCAN": 0.06, "initial-state_shift_in_r²SCAN_eV": 0.3, "of_which_the_change_from_the_perfect_film_eV": 0.27, "shift_with_the_hole_eV": {"r²SCAN": -0.2, "LAK": -0.2, "HSE06": -0.21}}], "other_atoms_within_4_Å": {"columns": "the atom (and its neighbours), its distance from the defect in Å, its initial-state shift in r²SCAN, and the change in that from the perfect film, in eV", "rows": ["In 16 (5 O, was 6 O) 2.41 0.04 0.39", "O 153 (In2GaZn) 2.82 0.14 -0.08", "O 99 (Ga3) 2.98 0.58 -0.24", "O 146 (InGaZn2) 2.98 0.14 0.00", "O 91 (Ga2Zn2) 3.01 0.71 -0.12", "O 74 (In2Ga) 3.03 -0.58 -0.14", "O 131 (In2Ga) 3.15 -0.10 0.08", "O 93 (InGa2) 3.15 0.14 -0.05", "O 150 (In3) 3.20 -0.55 0.15", "In 4 (5 O) 3.20 -0.05 -0.07", "O 112 (In2Ga) 3.21 -0.14 0.05", "O 141 (In2Ga) 3.42 -0.30 0.11", "Ga 30 (4 O) 3.65 -0.09 -0.08", "O 94 (GaZn2) 3.65 -0.03 -0.11", "In 2 (5 O) 3.72 -0.07 0.02", "O 164 (InZn2) 3.77 -0.45 -0.18", "Ga 34 (4 O) 3.81 0.28 -0.01", "Zn 64 (4 O) 3.89 -0.11 0.01"]}, "initial-state_shifts_in_r²SCAN_of_the_cell's_95_O": {"mean_change_from_the_perfect_film_of_the_13_within_4_Å_eV": -0.02, "greatest_eV": {"here": 1.0, "at_the_same_sites_in_the_perfect_film": 0.99}, "number_over_+0.8_eV": {"here": 1, "at_the_same_sites_in_the_perfect_film": 5}}, "mean_seconds_for_one_hole_on_16_vCPUs,_with_the_last_two_starting_from_r²SCAN's_orbitals": {"the start in PBEsol": 380, "r²SCAN": 658, "LAK": 594, "HSE06": 2975}, "run_times": ["r²SCAN ground state, with core levels and field gradients, in VASP, 2 runs (167 to 168 atoms): 686 to 777 s each on 16 vCPUs (AMD EPYC).", "single points with a core hole in r²SCAN, then LAK, then HSE06, in VASP, 3 runs (167 atoms): 4,286 to 4,894 s each on 16 vCPUs (AMD EPYC, Intel Xeon).", "LAK ground state, with core levels and field gradients, in VASP (167 atoms): 930 s on 16 vCPUs (AMD EPYC).", "HSE06 ground state, with core levels and field gradients, in VASP (167 atoms): 3,214 s on 16 vCPUs (AMD EPYC)."]}